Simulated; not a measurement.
{"formula": "Ba2MnI6", "space_group": "P2_1/c", "property": "magnetic ordering temperature, exchange couplings and magnons", "method": {"name": "r²SCAN+U+rVV10 (U = 1.7 eV on Mn) fit to collinear orders' energies, with a classical Monte Carlo", "program": "The DFT code and UppASD 6.0.2", "known_error": "On oxides and fluorides with a U it was mostly too low, and came within a quarter of the measured ordering temperature for 7 of 9 in our first test but only 1 of 11 in a second, where it gave 0.1 to 2 times the measured one, and it was far too high for a ferromagnetic iodide."}, "notes": ["These values belong to the calculated collinear order, which may well not be the real one, and another order would have others.", "The couplings are from the energies of collinear orders, with the relaxed crystal held. 13 runs were made, in cells of up to 36 atoms. The k-meshes have 8 to 12 points.", "The magnons are from linear spin-wave theory without anisotropy.", "The Curie–Weiss temperature is much rougher than an ordering temperature, and can have the wrong sign where couplings compete.", "A coupling's neighbours are the number of such pairs that an atom of its first site has, on average.", "With the same couplings, quantum spins S would have mean-field and Curie–Weiss temperatures (S + 1)/S times as large as these classical ones.", "With a U the couplings and magnons may still be too strong. Classical spins order too low, which can hide that in the temperature.", "The values leave out spin–orbit coupling.", "The remaining notes are on the crystal's structure and ground state.", "In our tests on five chlorides and bromides, the gap in r²SCAN with a U was up to 1.5 eV too narrow.", "With spin–orbit coupling a gap in r²SCAN+U+rVV10 is usually too narrow, so it needn't be nearer the real one than the gap without.", "r²SCAN+U+rVV10 can choose the wrong magnetic order, or give one to a crystal that really has none."], "caution": "The crystal's structure or ground state is in some doubt; see the notes after the results.", "values": {"neel_temperature_K": 2.2, "mean_field_temperature_K": 3.1, "curie_weiss_temperature_K": -4.6, "model_keeps_the_order": true, "magnon_bandwidth_meV": 0.4, "fastest_magnon_speed_km_per_s": 0.33, "slowest_magnon_speed_km_per_s": 0.15, "mean_spins_with_what_they_induce_μB": {"Mn": 5.0}, "chief_couplings": [{"pair": "Mn–Mn", "distance_Å": 7.51, "neighbours": 2, "spins": "parallel", "J_meV": -0.01}, {"pair": "Mn–Mn", "distance_Å": 7.9, "neighbours": 4, "spins": "opposed", "J_meV": -0.12}, {"pair": "Mn–Mn", "distance_Å": 7.98, "neighbours": 4, "spins": "opposed", "J_meV": -0.13}, {"pair": "Mn–Mn", "distance_Å": 8.81, "neighbours": 2, "spins": "parallel", "J_meV": -0.08}]}, "structure": {"cell": {"a": 7.507, "b": 8.805, "c": 13.117, "beta": 124.05}, "sites": [["Ba", "4e", 0.29, 0.1099, 0.7448], ["Mn", "2a", 0, 0, 0], ["I", "4e", 0.1512, 0.019, 0.2542], ["I", "4e", 0.2126, 0.6971, 0.0503], ["I", "4e", 0.3781, 0.1701, 0.0506]], "relaxed_in": "r²SCAN+U+rVV10 (U = 1.7 eV on Mn)", "starting_structure": "a calculated one from the Alexandria database"}, "ground_state": {"method": "r²SCAN+U+rVV10", "program": "dft", "energy_above_hull_meV_per_atom": 3, "magnetic_order": "antiferromagnetic"}, "notes_on_the_results": {"notes": ["They are fitted to E = −Σ J e·e over pairs of unit vectors, so a positive J favours parallel spins. There are 4 couplings, out to 8.8 Å, which take in those of longer bonds. The fit misses the energies by 0.01 meV per spin, where those energies span 1.00 meV per spin.", "All of one atom's couplings add up to: Mn +0.80 meV. In such a sum each counts as positive where it favours this order. In the model, parallel spins lie 0.99 meV per spin above this order, with the structure held.", "In the model this order is stable against every small turn, so no spiral, canting or other order lies lower.", "The remaining notes are on the crystal's structure and ground state.", "The spins lie 7.5 Å or more apart and hardly couple, so they would be paramagnetic at all but the lowest temperatures.", "The ground state's band edges weren't searched for again with spin–orbit coupling, so its gap with that may be too wide."]}, "run_times": {"this_property": ["r²SCAN+U+rVV10 single point, 13 runs (spin-polarised): from 8 s (18 atoms, 12 k-points) to 42 s (36 atoms, 9 k-points) on 16 vCPUs, summing to 5.2 min.", "UppASD, classical Heisenberg Monte Carlo temperature scan with the model's ground state and spin waves (2 spins and 12 couplings per cell, supercells of some thousands of spins): 17 s on 16 vCPUs (AMD EPYC).", "Together these used 88 vCPU-minutes."]}}